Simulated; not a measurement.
{"formula": "Cs2LiInBi2", "space_group": "Ibam", "property": "refractive index and optical absorption", "method": {"name": "r²SCAN with spin–orbit coupling, by independent particles, with the shift that would give HSE06's gap without the coupling, and without excitons, local fields or phonons", "program": "dft", "known_error": "In our tests it missed 15 measured gaps of compounds of Tl, Pb or Bi by 0.4 eV on average, mostly too low, and eight refractive indices were 4% too high."}, "notes": ["Each transition is smeared by 0.1 eV, which limits how well an onset is placed.", "The remaining notes are on the crystal's structure and ground state.", "Without spin–orbit coupling, the gap in r²SCAN+rVV10 of a compound of Pb, Bi or Po can be far wider than the real one, as it is in PbTe and Bi₂Te₃.", "With spin–orbit coupling a gap in r²SCAN+rVV10 is usually too narrow, so it needn't be nearer the real one than the gap without."], "caution": "Some of these results are doubtful; see the notes after them.", "values": {"refractive_index_at_long_wavelengths": 3.35, "electronic_permittivity": 11.2, "refractive_index_at_589_nm": 3.04, "refractive_index_at_589_nm_by_polarisation": {"along a": 2.94, "along b": 3.06, "along c": 3.14}, "birefringence_at_long_wavelengths": 0.599, "birefringence_at_589_nm": 0.204, "abbe_number": null, "onset_of_direct_absorption_at_1_per_μm_eV": 0.53, "onset_above_band_gap_eV": 0.27, "onset_of_direct_absorption_at_10_per_μm_eV": 1.45, "direct_absorption_at_589_nm_per_μm": 22, "efficiency_of_an_ideal_solar_cell_0.5_μm_thick_by_direct_absorption_percent": 2.7}, "structure": {"cell": {"a": 7.191, "b": 17.571, "c": 7.243}, "sites": [["Cs", "8j", 0.2412, 0.1716, 0], ["Li", "4a", 0, 0, 0.25], ["In", "4b", 0.5, 0, 0.25], ["Bi", "8j", 0.2411, 0.4074, 0]], "relaxed_in": "r²SCAN+rVV10", "starting_structure": "a calculated one, made by putting other elements into a structure from the Materials Project or the Crystallography Open Database and relaxing it with the learned potential PET-OMat"}, "ground_state": {"method": "r²SCAN+rVV10", "program": "dft", "energy_above_hull_meV_per_atom": 0, "magnetic_order": "none"}, "notes_on_the_results": {"notes": ["Every transition is moved up by 0.20 eV, which without the coupling would make the least direct gap 0.89 eV, as in HSE06. The coupling narrows r²SCAN's least direct gap by 0.52 eV, to 0.17 eV, which the shift makes 0.37 eV. It narrows r²SCAN's band gap by 0.53 eV, and the same change turns the 0.79 eV in HSE06 into 0.25 eV.", "Some polarisation reaches 1 per μm at 0.49 eV, and at 0.90 eV all of them do, a spread of 0.41 eV. By axis, it is first reached at 0.49 eV along a, 0.90 eV along b and 0.50 eV along c. In between, the strongest absorption falls back to 1.3 per μm, at 0.80 eV.", "Up to 7 eV, the mean ε₂, smoothed by 0.1 eV, has peaks of 9.3 at 1.8 eV and 12 at 3.1 eV.", "Light of 589 nm lies above the direct gap, so the index there is the real part of a complex one, which we haven't tested and which can change fast with the wavelength. The mean index rises by 0.3517 from 656 to 486 nm, for an Abbe number of 5.8, which doesn't count, since the crystal absorbs at or near those wavelengths.", "Sunlight (AM1.5G) offers 69.0 mA/cm² above the band gap of 0.25 eV, of which a film 500 nm thick on a mirror, with no reflection at its front, absorbs 61.9 by direct transitions. With only the radiative loss of a perfect absorber with that gap, a film's efficiency would be 2.7%. That is as uncertain as the absorption near the edge.", "Without the coupling, by the same functional and shift, absorption would reach 1 per μm at 1.17 eV, which is 0.38 eV above its band gap of 0.79 eV; the spread between polarisations would be 0.39 eV; at 589 nm the absorption would be 22 per μm and the index 3.84; a film's efficiency would be 19.9%.", "The shift exceeds the unshifted direct gap with the coupling, so the strength of the absorption near the edge is uncertain."]}, "run_times": {"this_property": ["r²SCAN single point, 2 runs (12 atoms): 16 s (24 k-points) and 31 s (96 k-points) on 4 vCPUs (Intel Xeon).", "r²SCAN single point with band energies (12 atoms, 72 k-points, bands at 78 k-points): 8 s on 16 vCPUs (AMD EPYC).", "r²SCAN single point with band energies (12 atoms, 72 k-points, bands at 18 k-points): 34 s on 4 vCPUs (Intel Xeon).", "HSE06 single point with band energies (12 atoms, 32 k-points, bands at 6 k-points): 17 s on 16 vCPUs (AMD EPYC).", "r²SCAN+SOC single point with band energies (12 atoms, 32 k-points, with a search for the band edges over many further k-points): 25 s on 16 vCPUs (Intel Xeon).", "r²SCAN+SOC ground state and band symmetries (12 atoms, 4×4×4 k-mesh): 3.0 min on 16 vCPUs (Intel Xeon).", "r²SCAN+SOC single point with independent-particle optics (12 atoms, 128 k-points, 1,024-point k-mesh for the optics, 282 bands): 12 min on 16 vCPUs (Intel Xeon).", "r²SCAN single point with independent-particle optics (12 atoms, 128 k-points, 1,024-point k-mesh for the optics, 141 bands): 2.0 min on 16 vCPUs (Intel Xeon).", "r²SCAN single point with independent-particle optics (12 atoms, 75 k-points, 141 bands, k·p interpolation between the k-points): 2.3 min on 4 vCPUs (Intel Xeon).", "Together these used 4.9 vCPU-hours."]}}